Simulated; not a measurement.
{"fragment": "SiCl4", "formula": "SiCl4", "face": "Ni(111)", "about": "Part of a network of reactions for the thermal atomic layer deposition of Ni on itself. The slab was cut from the crystal at rev-vdW-DF2's lattice (a = 3.497 Å), and is 6.1 Å thick, with its lowest 50% of atoms held. It's a magnet in rev-vdW-DF2, with up to 0.7 μB on an atom, and the learned potentials that proposed its structures take no spin. In rev-vdW-DF2's tests of this slab with Cl, CO and an adatom, a finer k-mesh than the energies' moved an energy of adsorption by up to 0.01 eV (0.8%), a wider cell (where the site was the same) by 0.007 eV (0.4%), and more held layers by 0.01 eV (0.6%), where the percentages are of those energies' mean size. r²SCAN+rVV10 makes the clean slab a stronger magnet than rev-vdW-DF2 does (0.81 μB an atom against 0.65), and can stand apart on it: counted from CH₄ and H₂, it puts a C atom 0.48 eV higher, against at most 0.13 on the pure metals without spin.", "method": "Plane-wave PAW DFT. rev-vdW-DF2 made the structures and vibrations, from starts that learned potentials proposed, and r²SCAN+rVV10, optB88-vdW and RPBE are single points on those structures. optB88-vdW is close kin to rev-vdW-DF2, so their agreement shows little, and RPBE has no dispersion, so it binds large fragments too weakly. A star marks what is adsorbed. Each fragment is alone in its cell on a clean face, where a film that grows is crowded and rough. Energies are electronic, with no zero-point energy unless they say so. The slab is Ni64, with its lowest 32 atoms held, in a cell of 0.85 nm² by 25 Å, with a dipole correction. Its k-mesh is 2×2 shifted for structures and 3×3 shifted for energies, which are extrapolated from a Gaussian smearing of 0.2 eV. Each energy had a search for lower electronic states. rev-vdW-DF2's also tested for a magnet, and the other methods have spin only where it found one. Free molecules and solids were relaxed in rev-vdW-DF2 too, in cells and meshes of their own, and each method has one cutoff for them and the slab. Atoms count as bonded within 1.22 times the sum of their covalent radii plus 0.1 Å, and hollows of different stacking aren't told apart. Wavenumbers are with the slab held still, so by the reduced mass the stretch of a bond to one of its atoms is too low, by up to about half where that atom is much the lighter.", "search": "The learned potential PET-MAD relaxed 112 starts, which were made by bringing the free molecule down onto the face, so a form that lies behind a barrier isn't among them. It then tried 96 changes to the lowest. Another learned potential relaxed 144 more starts. DFT relaxed 5 of the proposed structures.", "known_errors": ["Against 9 binding energies of H, O and small molecules on Ru, Rh and Ir, derived from measurements, the mean absolute error was 0.33 eV (29% of the mean size) in rev-vdW-DF2, 0.49 (43%) in r²SCAN+rVV10, 0.33 (29%) in optB88-vdW and 0.29 (25%) in RPBE. In rev-vdW-DF2, all of them were too strong. RPBE's error is mostly that of NH₃ and two alkanes, which it binds too weakly or not at all. In rev-vdW-DF2, 7 differences between them of over 0.2 eV (0.61 on average) were 25% off, and 100% had the right sign. So rev-vdW-DF2 missed our pass mark (0.2 eV and 25%, with differences under 50% off and 85% right in sign). Trends between faces are barely tested. No measured case had a halogen, a precursor or a large ligand, or was on Mo or a compound.", "A random 75 early fragments were searched again, about three times as hard and from another seed. In rev-vdW-DF2 that found a state over 0.1 eV lower (3% of a mean formation energy) in 6 of them, by at most 0.8 eV. The larger ones among them had had about 50 to 65 starts on PET-MAD, where later ones have 112."], "adsorption_energy_eV": {"reaction": "SiCl4(g) → SiCl4*", "rev-vdW-DF2": -0.44, "r²SCAN+rVV10": -0.57, "optB88-vdW": -0.57, "RPBE": 0.34, "range": "0.91 eV, 190% of their mean size (0.13 eV without RPBE)", "signs": "differ, but only by RPBE's"}, "formation_energy_eV": {"reaction": "4 HCl(g) + SiH4(g) → SiCl4* + 4 H2(g)", "rev-vdW-DF2": -3.6, "r²SCAN+rVV10": -3.89, "optB88-vdW": -3.83, "RPBE": -2.41, "range": "1.48 eV, 43% of their mean size (0.29 eV without RPBE)", "signs": "agree"}, "desorption": {"about": "Whole, by detailed balance with an ideal gas, assuming that every collision sticks with no barrier, on 15 sites a nm². It may react sooner. The adsorbate's atoms vibrate harmonically on a rigid slab, with imaginary modes and those under 50 cm⁻¹ raised to that, which understates the entropy of what is loosely bound.", "°C": [200, 300, 400], "rev-vdW-DF2_zero_point_change_on_adsorbing_eV": 0.01, "free_energy_of_adsorption_at_10_Pa_eV": {"rev-vdW-DF2": [0.73, 0.96, 1.18], "r²SCAN+rVV10": [0.6, 0.83, 1.06], "optB88-vdW": [0.6, 0.83, 1.05]}, "log10_rate_constant_per_s": {"rev-vdW-DF2": [11.6, 12.2, 12.6], "r²SCAN+rVV10": [10.2, 11.1, 11.6], "optB88-vdW": [10.2, 11.0, 11.6], "range": [1.4, 1.2, 1.0]}, "unbound_at_this_structure_or_too_weakly_bound_for_a_rate_in": ["RPBE"]}, "in_rev-vdW-DF2": {"bonded": "no bond to the slab", "bonds_to_the_slab_Å": "none, and the nearest contact is 3.23 Å", "own_bonds_Å": {"Cl1–Si2": 2.04, "Si2–Cl3": 2.03, "Si2–Cl4": 2.04, "Si2–Cl5": 2.04}, "bader_charge_e": -0.03, "bader_charges_e": {"Cl1": -0.73, "Si2": 2.86, "Cl3": -0.71, "Cl4": -0.73, "Cl5": -0.73}, "work_function_eV": {"clean": 5.33, "with_it": 4.9}, "moment_of_the_cell_μB": {"clean": 41.45, "with_it": 41.37}, "largest_move_of_a_slab_atom_Å": 0.01, "wavenumbers_cm-1": "14 14 16 23 24 33 137 137 200 204 205 391 568 568 595", "structure_Å": "Cl1 0.00 0.00 3.22; Si2 -1.67 0.96 3.90; Cl3 -1.68 0.96 5.93; Cl4 -3.33 -0.01 3.21; Cl5 -1.67 2.88 3.21"}, "run_times": ["a search for a fragment's poses with the learned potential PET-MAD (69 atoms): 422 s on 16 vCPUs (AMD EPYC).", "relaxations with a learned potential, and not DFT (69 atoms): 17 s on one shared H100.", "rev-vdW-DF2 relaxation of a slab, 6 runs (64 to 69 atoms): 78 to 467 s each on 16 vCPUs (AMD EPYC, Intel Xeon).", "rev-vdW-DF2 single point on a slab, with a search for lower electronic states, 3 runs (64 to 69 atoms): 123 to 237 s each on 16 vCPUs (AMD EPYC).", "r²SCAN+rVV10 single point on a slab, with a search for lower electronic states, 2 runs (64 to 69 atoms): 444 to 859 s each on 16 vCPUs (AMD EPYC).", "optB88-vdW single point on a slab, with a search for lower electronic states, 2 runs (64 to 69 atoms): 463 to 603 s each on 16 vCPUs (Intel Xeon).", "RPBE single point on a slab, with a search for lower electronic states, 2 runs (64 to 69 atoms): 146 to 187 s each on 16 vCPUs (AMD EPYC, Intel Xeon).", "rev-vdW-DF2 force constants of an adsorbate by finite differences in the DFT code (69 atoms): 1,838 s on 16 vCPUs (Intel Xeon)."]}